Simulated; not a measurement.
{"formula": "Sc2Ga3", "space_group": "Fdd2", "property": "plasma frequency and Fermi velocity", "method": {"name": "r²SCAN", "program": "The DFT code and BoltzTraP2 26.3.1", "known_error": "In our tests on 28 metals, its plasma frequencies missed the measured ones by 13% in the median and were mostly too high, most of all in the magnets Fe and FeSn, at 1.7 and 2.6 times the measured."}, "notes": ["BoltzTraP2 interpolated the bands from 195 irreducible k-points. The sums over the Fermi surface are at 300 K, without spin–orbit coupling. The plasma frequency is Drude's, unscreened. All electrons are taken to have one mean free path λ, which isn't calculated. Correlations that make electrons heavier are left out."], "structure": {"cell": {"a": 9.559, "b": 13.856, "c": 5.523}, "sites": [["Sc", "16b", 0.073, 0.1974, 0], ["Ga", "8a", 0, 0, 0.1488], ["Ga", "16b", 0.0676, 0.1175, 0.5073]], "relaxed_in": "r²SCAN", "starting_structure": "a calculated one, made by putting other elements into a structure from the Materials Project or the Crystallography Open Database and relaxing it with the learned potential PET-OMat"}, "values": {"plasma_frequency_eV": 3.13, "rms_fermi_velocity_1e5_m_per_s": 3.23, "resistivity_times_mean_free_path_1e-16_ohm_m2": 17.5, "lowest_plasma_frequency_eV": 2.4, "highest_plasma_frequency_eV": 3.5, "resistivity_times_mean_free_path_along_best_axis_1e-16_ohm_m2": 14.3, "resistivity_times_mean_free_path_along_worst_axis_1e-16_ohm_m2": 28.6}, "ground_state": {"method": "r²SCAN", "program": "dft", "energy_above_hull_meV_per_atom": 19, "magnetic_order": "none"}, "notes_on_the_results": {"notes": ["The plasma frequency is 3.50 eV along a, 3.37 along c and 2.40 along b, with a root mean square of 3.13. On their own k-mesh, these sums have 0.66 states per eV and atom at the Fermi level.", "The resistivity times λ is 14.3 × 10⁻¹⁶ Ω m² along c, 15.0 along a and 28.6 along b, with a harmonic mean of 17.5."]}, "run_times": {"this_property": ["r²SCAN single point with band energies, 3 runs (10 atoms, 245 k-points): from 11 s (bands at 88 k-points) to 25 s (bands at 320 k-points) on 16 vCPUs (AMD EPYC), summing to 49 s.", "BoltzTraP2, band interpolation and Boltzmann transport, 2 runs (10 atoms, 6 bands): 4 s (88 irreducible k-points) and 4 s (195 irreducible k-points) on 4 vCPUs (AMD EPYC).", "Together these used 14 vCPU-minutes."]}}